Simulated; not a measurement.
{"formula": "KAgYBr6", "space_group": "C2", "property": "magnetic ordering temperature, exchange couplings and magnons", "method": {"name": "r²SCAN+rVV10 fit to collinear orders' energies, with a classical Monte Carlo", "program": "The DFT code and UppASD 6.0.2", "known_error": "Our tests had too few crystals with such spins to give its error."}, "notes": ["The couplings are from the energies of collinear orders, with the relaxed crystal held. 12 runs were made, in cells of up to 36 atoms. The k-meshes have 18 to 45 points.", "The Curie–Weiss temperature is much rougher than an ordering temperature, and can have the wrong sign where couplings compete.", "With the same couplings, quantum spins S would have mean-field and Curie–Weiss temperatures (S + 1)/S times as large as these classical ones.", "The remaining notes are on the crystal's structure and ground state.", "Without a U, the gap in r²SCAN+rVV10 of a compound with moments on an open d shell can be several times too narrow.", "r²SCAN+rVV10 can choose the wrong magnetic order, or give one to a crystal that really has none."], "caution": "Some of these results are doubtful; see the notes after them.", "structure": {"cell": {"a": 7.454, "b": 11.746, "c": 6.976, "beta": 94.93}, "sites": [["K", "2a", 0, 0, 0], ["Ag", "2b", 0, 0.3199, 0.5], ["Y", "2b", 0, 0.6664, 0.5], ["Br", "4c", 0.1208, 0.4802, 0.7375], ["Br", "4c", 0.1845, 0.804, 0.7602], ["Br", "4c", 0.187, 0.1655, 0.7034]], "relaxed_in": "r²SCAN+rVV10", "starting_structure": "a calculated one from the Alexandria database"}, "values": {"neel_temperature_K": null}, "ground_state": {"method": "r²SCAN+rVV10", "program": "dft", "energy_above_hull_meV_per_atom": 53, "magnetic_order": "antiferromagnetic"}, "notes_on_the_results": {"notes": ["The fit is too poor for any of the figures below to be given as a value. Such a misfit comes from couplings of more than two spins, from orbitals that are filled differently in different orders, or from longer couplings than could be fitted.", "They are fitted to E = −Σ J e·e over pairs of unit vectors, so a positive J favours parallel spins. There are 3 couplings, out to 7.5 Å, which take in those of longer bonds. Of the couplings, 2 are too small to tell from none, and taken as none. The fit misses the energies by 0.67 meV per spin, where those energies span 2.6 meV per spin. The spins are Ag 1.0 μB, as their shares of the net moment when all are parallel. Divalent silver is like divalent copper, for which KCuF₃ came out over four times too warm, and it has hardly been tested here.", "The chief couplings in meV, each with the first atom's number of such neighbours and how their spins lie: Ag–Ag −0.48 (4 at 6.96 Å, opposed).", "All of one atom's couplings add up to: Ag +1.92 meV. In such a sum each counts as positive where it favours this order. In the model, parallel spins lie 1.9 meV per spin above this order, with the structure held.", "In the model this order is stable against every small turn, so no spiral, canting or other order lies lower.", "In a classical Monte Carlo (UppASD) it orders at 3.1 K, against 7.4 K in mean field. In one direction its order has next to no stiffness, since its layers or chains are hardly coupled or since couplings cancel, and a lone layer or chain of such spins never quite orders. So the Monte Carlo's figure is only an estimate: the temperature at which the order spreads across the finite sample that was simulated, or across one of its layers. Whether and where the real crystal orders would depend on its anisotropy and on quantum fluctuations, which are left out. The Curie–Weiss temperature is −7.4 K for these classical spins.", "Magnons, by UppASD's linear spin-wave theory without anisotropy: their band is 3.8 meV wide, and long waves travel at 3.4 km/s in the fastest direction. The long waves' speed in the slowest direction couldn't be settled."]}, "run_times": {"this_property": ["r²SCAN+rVV10 single point, 12 runs (spin-polarised): from 13 s (18 atoms, 32 k-points) to 49 s (36 atoms, 18 k-points) on 16 vCPUs (Intel Xeon), summing to 5.2 min.", "UppASD, classical Heisenberg Monte Carlo temperature scan with the model's ground state and spin waves (2 spins and 4 couplings per cell, supercells of some thousands of spins): 51 s on 16 vCPUs (AMD EPYC).", "Together these used 97 vCPU-minutes."]}}